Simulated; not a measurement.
{"formula": "C7H15NO10Zn", "space_group": "P-1", "property": "orbital make-up of the electronic states", "method": {"name": "r²SCAN+rVV10, with Löwdin's projections of the states", "program": "our DFT code", "known_error": "In our tests on 61 crystals, our DFT code and VASP agreed within 0.05 eV on a centre and 1 point on a share nine times in ten, but another choice of orbitals often changes a share by 10 to 60% of itself, and typically moves a centre by 0.1 eV, or by 0.3 for an early metal's d and 0.7 for a metal's p."}, "notes": ["Our DFT code projects the states on free atoms' orbitals, made orthogonal by Löwdin's method, and our own script averages over energy, so counts and shares are approximate.", "A shell's centre is the mean energy of the middle 80% of its filled states, over all its element's atoms, and its marks are the means around their 10% and 90% points. Its count includes its share of the bonds, so a formally empty shell has one too.", "What a shell has below the lowest energy that is counted, as in the 2s bands of N, O and F, is left out, so its count can be short.", "In our tests against measurement (in arXiv:1505.05245 and arXiv:2007.11150), r²SCAN put the d states of Zn and Cd 1.6 to 3.2 eV too high.", "Energies are from the valence-band top, and states are counted down to −12 eV, or −17 for Zn 3d. A shell may have gaps between its marks, so its centre is a mean and needn't be a level. Weight in a distant band can pull a mark far out, and the centre too.", "The shares of the highest filled and the lowest empty state are means over any states that are degenerate with them. Those within 0.3 eV can differ, since a flatter band nearby can outweigh that state.", "The rest of the states lies in shells that aren't named, such as most elements' outer s, or in no orbital, as between the atoms. Most metals' empty p shells aren't projected on, so their neighbours' counts and shares take in part of that weight.", "The remaining notes are on the crystal's structure and ground state.", "In a crystal of molecules, the gap in r²SCAN+rVV10 was typically 35 to 45% narrower than by G₀W₀ in our tests."], "values": {"filled_shells": {"N 2p": {"electrons_per_atom": 3.6, "centre_eV": -4.06, "lower_mark_eV": -9.3, "upper_mark_eV": -0.5}, "H 1s": {"electrons_per_atom": 0.4, "centre_eV": -6.41, "lower_mark_eV": -8.6, "upper_mark_eV": -3.2}, "Zn 3d": {"electrons_per_atom": 10.0, "centre_eV": -3.46, "lower_mark_eV": -4.9, "upper_mark_eV": -1.3}, "C 2p": {"electrons_per_atom": 2.5, "centre_eV": -4.86, "lower_mark_eV": -9.8, "upper_mark_eV": -0.9}, "O 2p": {"electrons_per_atom": 4.9, "centre_eV": -3.3, "lower_mark_eV": -7.4, "upper_mark_eV": -0.6}}, "shares_within_0.3_eV_of_the_valence_band_top_percent": {"O 2p": 64, "Zn 3d": 13, "N 2p": 10, "C 2p": 7, "H 1s": 1, "the rest": 4}, "shares_within_0.3_eV_of_the_conduction_band_bottom_percent": {"C 2p": 66, "O 2p": 19, "N 2p": 10, "H 1s": 1, "the rest": 3}, "shares_of_the_highest_filled_state_percent": {"O 2p": 60, "Zn 3d": 15, "N 2p": 14, "C 2p": 5, "H 1s": 1, "the rest": 5}, "shares_of_the_lowest_empty_state_percent": {"C 2p": 68, "O 2p": 18, "N 2p": 10, "H 1s": 1, "the rest": 4}}, "structure": {"cell": {"a": 6.729, "b": 8.153, "c": 11.359, "alpha": 107.75, "beta": 98.26, "gamma": 101.61}, "sites": [["N", "2i", 0.0809, 0.3638, 0.236], ["H", "2i", 0.0152, 0.2666, 0.7622], ["H", "2i", -0.0003, 0.7001, 0.9575], ["H", "2i", -0.001, 0.7193, 0.3717], ["H", "2i", 0.1092, 0.8721, 0.5901], ["H", "2i", 0.2671, 0.555, 0.0325], ["H", "2i", 0.274, 0.7624, 0.1071], ["H", "2i", 0.301, 0.2966, 0.9416], ["H", "2i", 0.3234, 0.0673, 0.8032], ["H", "2i", 0.3358, 0.4151, 0.8553], ["H", "2i", 0.3604, 0.09, 0.2807], ["H", "2i", 0.3536, 0.5074, 0.6889], ["H", "2i", 0.3892, 0.1461, 0.5378], ["H", "2i", 0.4896, 0.3482, 0.1775], ["H", "2i", 0.4918, 0.0517, 0.6222], ["H", "2i", 0.4792, 0.7607, 0.5967], ["Zn", "2i", 0.308, 0.6108, 0.2851], ["C", "2i", 0.0302, 0.7421, 0.8785], ["C", "2i", 0.0534, 0.3158, 0.3366], ["C", "2i", 0.0912, 0.838, 0.6735], ["C", "2i", 0.1753, 0.9013, 0.8979], ["C", "2i", 0.1892, 0.4398, 0.4618], ["C", "2i", 0.2083, 0.9471, 0.7924], ["C", "2i", 0.2844, 0.0247, 0.0294], ["O", "2i", 0.0833, 0.7604, 0.3178], ["O", "2i", 0.169, 0.4021, 0.559], ["O", "2i", 0.2385, 0.3725, 0.9031], ["O", "2i", 0.2922, 0.649, 0.116], ["O", "2i", 0.2674, 0.9687, 0.1201], ["O", "2i", 0.3155, 0.577, 0.4614], ["O", "2i", 0.3822, 0.1797, 0.0406], ["O", "2i", 0.4167, 0.1246, 0.3723], ["O", "2i", 0.4444, 0.1604, 0.6256], ["O", "2i", 0.462, 0.5261, 0.7643]], "relaxed_in": "r²SCAN+rVV10", "starting_structure": "a measured one from the Crystallography Open Database"}, "ground_state": {"method": "r²SCAN+rVV10", "program": "our DFT code", "energy_above_hull_meV_per_atom": 84, "magnetic_order": "none"}, "notes_on_the_results": {"notes": ["The remaining notes are on the crystal's structure and ground state.", "Its volume ends 7% smaller than in the measured structure from which it began. The calculation leaves out thermal and zero-point expansion."]}, "run_times": {"this_property": ["Our DFT code, r²SCAN+rVV10 single point with density of states (68 atoms, 48 k-points, 432-point k-mesh for the density of states): 3.9 min on 16 vCPUs (AMD EPYC)."]}}